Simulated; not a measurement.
{"molecule": "WO2F", "what": "The cross section and rate for the ionisation of fluorodioxotungsten by electrons, with its polarisability, in the gas", "formula": "FO2W", "about": "Each species is calculated as one molecule in vacuum, in its lowest form found. Molecules are chosen to fill series, and some have never been made.", "series": ["The ions of MO2F, in the gas", "The ions of WO2X, in the gas", "The ions of WOₙF, in the gas", "The ions of WO2Fₙ, in the gas"], "method": {"structure": "The lowest form found of the neutral, a doublet, from starts that the learned potential OrbMol-v2 proposed. It was relaxed in ωB97X-D3(BJ), in PySCF.", "cross_section": "The binary-encounter-Bethe (BEB) model of Kim and Rudd (Phys. Rev. A 50, 3954), a formula with no fitted constant, on the binding and kinetic energies of Hartree–Fock orbitals from PySCF 2.15.1. Those are in def2-TZVP. The level with the largest share (90%) of the orbital that ωB97X-D3(BJ)'s ion lacks is moved to ωB97M-V's vertical ionisation energy, as is any that lies above that, and the others keep Hartree–Fock's energies, which are often too deep. The rates depend strongly on those levels, so they're rougher than the peak. It's the total over all the ions that a collision gives, but leaves out excitation followed by autoionisation. Orbitals of like energies are listed together. Atoms beyond Ne have that basis uncontracted, and SBKJC core potentials, after Huo and Kim (Chem. Phys. Lett. 319, 576). Ionisation from those cores is left out.", "on_G₀W₀'s_levels": "The same sum, on ωB97X-D3(BJ)'s orbitals in that basis, with their binding energies from PySCF's G₀W₀ (density-fitted, by analytic continuation), and with no level moved. Each estimates a band of the photoelectron spectrum, without spin–orbit coupling, though beyond about 20 eV a real band often breaks up into satellites. Levels that DFT puts deeper than 40 eV only keep DFT's energies, and are marked so. A level's make-up is Löwdin's, in the free atoms' orbitals. Each spin has levels of its own, which only roughly stand for the ion's multiplets.", "dipole_and_polarisability": "ωB97M-V without its VV10 term, in PySCF, with all electrons in x2c-TZVPPall and diffuse functions. The polarisability is the electronic part alone, from the dipole in small static fields."}, "checks_against_measurements": ["On 1 measured peak cross section of a transition metal's compound, BEB on Hartree–Fock's levels is off by 0.30 Å² (2.0%), but that is too few to judge. BEB on G₀W₀'s levels is off by 9.7%.", "The rates, and the cross sections away from the peak, aren't checked.", "On 23 measured first photoelectron bands of transition metals' compounds (mostly closed shells), G₀W₀ is off by a mean of 0.25 eV (2.6%) and at most 0.7 eV, which passes the limit of 5% that was set beforehand. Their deeper levels aren't checked.", "On 16 measured polarisabilities (of hydrides, halides, three metallocenes and OsO4), ωB97M-V is off by a mean of 0.31 Å³ (3.6%), which passes the limit of 6% that was set beforehand, as do its trends. It had no case like this one, so this counts as unchecked."], "vertical_ionisation_energy_eV": {"ωB97M-V": 10.41, "PBE0-D3(BJ)": 10.42, "r²SCAN-D4": 10.36, "B2GP-PLYP-D3(BJ)": 10.12, "CCSD(T)": 10.21}, "Hartree–Fock_orbitals_[binding_eV,kinetic_eV,electrons]": [[11.7, 39.7, 1, "moved to the ionisation energy"], [13.2, 47.2, 1], [13.2, 60.0, 1], [14.1, 64.3, 1], [14.5, 48.1, 1], [14.9, 63.3, 2], [15.5, 60.3, 1], [16.0, 60.4, 1], [16.1, 67.7, 1], [16.5, 65.5, 1], [17.0, 57.8, 2], [18.9, 77.1, 4], [19.9, 79.1, 2], [33.8, 80.5, 2], [35.2, 83.3, 2], [43.2, 105.9, 2], [55.5, 51.5, 1], [57.3, 49.5, 2], [58.7, 49.4, 3], [97.7, 36.7, 2], [560.7, 794.6, 4], [716.3, 1013.4, 2]], "BEB_cross_section_Å²": {"12 eV": 0.0851, "15 eV": 0.363, "20 eV": 1.53, "30 eV": 3.79, "50 eV": 6.0, "70 eV": 6.85, "100 eV": 7.17, "200 eV": 6.36, "500 eV": 4.08, "1000 eV": 2.57}, "its_peak": {"eV": 102, "Å²": 7.17}, "BEB_rate_coefficient_for_Maxwellian_electrons_m³_per_s": {"kT = 2 eV": {"value": 6.4e-17, "with_the_methods'_highest_and_lowest_ionisation_energies": [6.4e-17, 7.2e-17]}, "kT = 3 eV": {"value": 6.7e-16, "with_the_methods'_highest_and_lowest_ionisation_energies": [6.7e-16, 7.1e-16]}, "kT = 5 eV": {"value": 5.6e-15, "with_the_methods'_highest_and_lowest_ionisation_energies": [5.6e-15, 5.8e-15]}, "kT = 10 eV": {"value": 3.7e-14, "with_the_methods'_highest_and_lowest_ionisation_energies": [3.7e-14, 3.7e-14]}}, "on_G₀W₀'s_levels": {"G₀W₀_levels_[binding_eV,kinetic_eV,electrons,make-up]": [[10.3, 37.1, 1, "50% W 5d, 29% W 6s"], [12.0, 65.2, 2, "98% O 2p"], [13.0, 65.6, 2, "76% O 2p"], [13.3, 58.9, 2, "76% O 2p"], [13.9, 65.7, 2, "59% O 2p, 20% F 2p"], [14.3, 60.2, 2, "62% O 2p, 28% W 5d"], [14.8, 58.7, 2, "65% O 2p, 22% W 5d"], [16.5, 74.8, 4, "76% F 2p"], [17.4, 78.1, 2, "74% F 2p"], [28.9, 83.2, 4, "81% O 2s"], [37.2, 107.3, 2, "90% F 2s"], [51.7, 49.9, 4, "96% W 5p", "DFT's"], [52.3, 49.4, 2, "94% W 5p", "DFT's"], [87.4, 37.2, 2, "97% W 5s", "DFT's"], [524.0, 793.9, 4, "100% O 1s", "DFT's"], [674.6, 1012.9, 2, "100% F 1s", "DFT's"]], "BEB_cross_section_Å²": {"12 eV": 0.101, "15 eV": 0.674, "20 eV": 2.37, "30 eV": 4.94, "50 eV": 7.4, "70 eV": 8.3, "100 eV": 8.56, "200 eV": 7.45, "500 eV": 4.73, "1000 eV": 2.96}, "its_peak": {"eV": 96, "Å²": 8.56}, "BEB_rate_coefficient_for_Maxwellian_electrons_m³_per_s": {"kT = 2 eV": 1e-16, "kT = 3 eV": 1e-15, "kT = 5 eV": 8.2e-15, "kT = 10 eV": 4.9e-14}, "agreement": "Its first level, at 10.25 eV, is 1% below ωB97M-V's vertical ionisation energy without its spin–orbit shift. Its peak is 19% above that on Hartree–Fock's levels, and its rate at kT = 3 eV is 56% above theirs."}, "in_ωB97M-V": {"dipole_moment_D": 2.23, "mean_polarisability_Å³": 6.41}, "atoms_in_ωB97X-D3(BJ)_Å": "W 0.000 0.000 0.000; O 0.530 0.590 -1.501; O 1.310 -0.570 0.916; F -1.681 -0.811 0.154", "run_times": ["ωB97X-D3(BJ) relaxations of a neutral species, with its vibrations, and its single points in four functionals and with spin–orbit coupling, and its ions at that structure, its Hartree–Fock orbitals and its dipole in small fields, in PySCF (4 atoms): 440 s on 4 vCPUs (AMD EPYC).", "ωB97X-D3(BJ) single points of a neutral and its cation, with the neutral's Hartree–Fock orbitals and G0W0 levels, in PySCF (4 atoms): 19 s on 4 vCPUs (AMD EPYC)."]}